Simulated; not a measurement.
{"formula": "CsAgInBr6", "space_group": "C2", "property": "effective masses", "method": {"name": "r²SCAN+rVV10 without spin–orbit coupling or phonons, as the bare bands' conductivity masses, averaged over each edge's carriers at 300 K", "program": "The DFT code and BoltzTraP2 26.3.1"}, "notes": ["A carrier's mass is the harmonic mean over directions.", "The distance to the next band is the least at one k-point, among the states within 0.1 eV of the edge.", "The masses are averaged over magnetic domains.", "Spin–orbit coupling on its heavy atoms can change the masses markedly.", "The moments are held in their order, which a real crystal may have lost at 300 K. Another order, even of nearly the same energy, can halve or double a heavy mass.", "The remaining notes are on the crystal's structure and ground state.", "Without a U, the gap in r²SCAN+rVV10 of a compound with moments on an open d shell can be several times too narrow.", "r²SCAN+rVV10 can choose the wrong magnetic order, or give one to a crystal that really has none."], "caution": "Some of these results are doubtful; see the notes after them.", "values": {"electron_mass_mₑ": 17, "electron_masses_by_direction_mₑ": {"along b": 9.4, "at 3° from the normal to the bc plane": 22, "at 3° from c": 35}, "electron_density_of_states_mass_mₑ": 7.8, "effective_density_of_conduction_states_at_300_K_per_cm3": 5.5e+20, "distance_to_the_next_conduction_band_of_its_spin_eV": 2.23, "hole_mass_mₑ": 26, "hole_masses_by_direction_mₑ": {"along b": 18, "at 10° from the normal to the bc plane": 30, "at 10° from c": 35}, "hole_density_of_states_mass_mₑ": 10, "effective_density_of_valence_states_at_300_K_per_cm3": 8.4e+20, "distance_to_the_next_valence_band_of_its_spin_eV": 0.24}, "structure": {"cell": {"a": 7.297, "b": 11.524, "c": 8.068, "beta": 94.4}, "sites": [["Cs", "2a", 0, 0, 0], ["Ag", "2b", 0, 0.3073, 0.5], ["In", "2b", 0, 0.6541, 0.5], ["Br", "4c", 0.1276, 0.473, 0.6953], ["Br", "4c", 0.1721, 0.7915, 0.7164], ["Br", "4c", 0.1924, 0.1509, 0.6728]], "relaxed_in": "r²SCAN+rVV10", "starting_structure": "a calculated one from the Alexandria database"}, "ground_state": {"method": "r²SCAN+rVV10", "program": "dft", "energy_above_hull_meV_per_atom": 82, "magnetic_order": "antiferromagnetic"}, "notes_on_the_results": {"notes": ["The gap of these bands, 0.47 eV, is well under HSE06's, 1.20, so their edges may be other states than the real ones, or have other shapes.", "The magnetic cell is twice as large as the crystal's primitive cell. That folds the bands, so the next band can be the same one, brought from another wavevector."], "on_the_method": {"known_error": "We have no test on magnets or on bands as narrow as its electrons' and holes', whose masses depend strongly on the functional, and whose real carriers often hop as small polarons."}}, "run_times": {"this_property": ["r²SCAN+rVV10 single point with band energies, 4 runs (18 atoms, 72 k-points, spin-polarised): from 1.7 min (bands at 46 k-points) to 5.7 min (bands at 320 k-points) on 16 vCPUs (Intel Xeon), summing to 13 min.", "BoltzTraP2, band interpolation and Boltzmann transport (18 atoms, 8 bands, 88 irreducible k-points): 3 s on 4 vCPUs (AMD EPYC).", "Together these used 3.5 vCPU-hours."]}}